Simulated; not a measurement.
{"property": "adsorption energy", "adsorbate": "NH2", "adsorbate_name": "amino radical", "adsorbate_formula": "H2N", "surface": "bare Mo(110)", "series": ["Adsorption of NHx on bare Mo(110), changing the number of H", "Adsorption of the radicals CH3, NH2, OH and F on bare Mo(110), changing the element", "Adsorption of NH2 on the close-packed faces of bare metals, changing the metal", "Adsorption of NH2 on the metals, nitrides and oxides that meet in selective deposition, changing the surface"], "definition": "The energy of the slab with one adsorbate, less those of the relaxed clean slab and the free adsorbate, so that a negative one means binding. It has no zero-point, thermal or spin–orbit term.", "method": "Plane-wave PAW DFT, with a dipole correction and Gaussian smearing of 0.2 eV, extrapolated to none. r²SCAN+rVV10 relaxed the slabs at a cutoff of 570 eV with a Γ-centred 3×3 mesh. rev-vdW-DF2, vdW-DF2 and RPBE each relaxed the lowest structure and its references again, with no search of its own (so a looser form may be lower in it) and with the slab scaled to its own lattice, at 510 eV (570 for vdW-DF2). The free adsorbate is in a box, at Γ with 0.01 eV of smearing. The DFT code's cutoffs are the middle of a smooth edge, and its single points have its search for lower electronic states. The slab's runs have no spin, and that with the adsorbate was tested for a magnetic state.", "slab": "The slab was cut from the bulk crystal, with 4 atomic layers. The lowest 2 are held at the bulk's places. Its cell has 64 Mo, and one adsorbate on one side, which is 0.89 per nm².", "search": "The learned potential PET-MAD with D3 and another learned potential proposed poses from 208 starts and 24 further moves. DFT took a few steps in 8 trials, and went on to relax 2. The search was for the whole molecule, and didn't look for its reactions, whose products may lie much lower. Starts were put in contact, so a barrier may lie between the gas and a structure here.", "known_errors": "Against 21 measured energies of atoms, CH₃, CO and NO on late transition metals, most at a higher coverage than ours, r²SCAN+rVV10 failed our check. It missed them by 0.55 eV on average (23% of their mean), always binding too strongly, and changes between like cases by 0.14 eV (38%). The other methods' errors in the energies were 20% in rev-vdW-DF2, 8% in vdW-DF2 and 8% in RPBE. For CO and NO alone r²SCAN+rVV10's error was 51%, and it put CO on another site on 4 of 5 metals where it is measured on top. Against the RPA on its own structures, on Cu, Ru, Mo and TiN, r²SCAN+rVV10 bound molecules more strongly by 0.42 eV on average (44%, in 38 cases), and atoms and radicals by 0.45 eV (12%, in 17). rev-vdW-DF2 did so by 21% and 13%. In 70 random cases, two searches that were at least as thorough as this one differed by over 0.05 eV in five (by up to 1.2 eV, or about 50%), and in a sixth only one of them found a minimum with the molecule whole. So a lower structure is missed in a few per cent or more. In 25 cases, 1.3 to 2 times the area moved the energy by 0.02 eV on average (1%), and 0.19 at most. On ten metallic faces two more held layers moved CO's and O's energies by 0.06 eV on average (2%), and by 0.13 at most.", "adsorption_energy_eV": {"r²SCAN+rVV10": -3.79, "rev-vdW-DF2": -3.85, "vdW-DF2": -3.34, "RPBE": -3.24}, "agreement": "The 4 functionals agree on the sign. They span 0.61 eV, or 16% of r²SCAN+rVV10's value.", "in_r²SCAN+rVV10": {"geometry": {"about": "A bond here is a distance within 0.4 Å of the sum of two covalent radii, or 0.3 Å with H.", "binding": "Its N is bonded to 2 Mo of the surface.", "bonds_to_the_surface": {"adsorbate N (which had bonds to 2 H) to surface Mo": {"ang": [2.17, 2.17], "bond_index_ICOBI": [0.5, 0.5]}}, "height_of_its_lowest_N_over_the_outermost_Mo_ang": 1.77, "its_most_changed_bonds_free_and_adsorbed_ang": {"N–H": [[1.026, 1.016], [1.026, 1.016]]}, "angles_free_and_adsorbed_deg": {"at its bonded N": [[102.8], [107.3]]}, "largest_move_in_the_slab_but_for_H_ang": {"Mo": 0.1}, "shortest_distance_to_its_periodic_images_ang": 9.33}, "parts_of_the_energy_eV": {"straining_the_slab": 0.14, "straining_the_adsorbate": 0.02, "joining_the_two_in_those_shapes": -3.95}, "rVV10's_term_within_the_whole_eV": -0.16, "bader_charges_e": {"net_on_the_adsorbate's_atoms": -0.53, "at_its_closest_bonds_before_and_after": {"adsorbate N (which had bonds to 2 H)": [-0.67, -1.28], "surface Mo": [-0.07, 0.27]}}, "dipole_of_the_free_adsorbate_debye": 1.77, "work_function_clean_and_covered_eV": [4.74, 4.41], "d_band_centre_of_the_clean_site_from_the_fermi_level_eV": {"Mo": -0.22}, "moments_muB": {"free_adsorbate": 1.0, "clean_slab": 0.0, "slab_with_the_adsorbate": 0.0, "of_which_on_the_adsorbate_by_hirshfeld": 0.0}, "vibrations": {"about": "Harmonic and unscaled. The slab is fixed. Modes against the surface are rough, and those under 100 cm⁻¹ aren't listed.", "free_per_cm": [3455, 3361, 1531], "adsorbed_per_cm": [3507, 3425, 1545, 701, 637, 627, 482, 303, 137], "change_of_zero_point_energy_on_adsorption_eV": 0.19}, "structure": {"about": "In Å, from the slab's nearest atom, with z along the outward normal.", "cell_ang": [[10.891, 0.0, 0.0], [-3.63, 10.268, 0.0], [0.0, 0.0, 24.0]], "adsorbate": ["N 1.36 -0.04 1.68", "H 1.31 0.78 2.29", "H 1.42 -0.85 2.29"], "nearest_atoms_of_the_slab": ["Mo 0.00 0.00 0.00", "Mo 2.72 -0.08 0.00", "Mo 1.82 2.58 -0.13", "Mo 0.90 -2.65 -0.13", "Mo -0.90 2.54 -0.10", "Mo 3.62 -2.61 -0.10", "Mo 1.80 -1.31 -2.21", "Mo 0.92 1.23 -2.21", "Mo 4.55 2.52 -0.09", "Mo -1.83 -2.60 -0.09"]}}, "as_the_other_functionals_relaxed_it": {"rev-vdW-DF2": {"lattice_longer_by_percent": 0.1, "bond_from_its_N_to_Mo_ang": 2.17}, "vdW-DF2": {"lattice_longer_by_percent": 2.7, "bond_from_its_N_to_Mo_ang": 2.23}, "RPBE": {"lattice_longer_by_percent": 1.0, "bond_from_its_N_to_Mo_ang": 2.19}}, "orbital_levels_from_the_vacuum_eV": {"about": "An empty level within 1.2 eV of the vacuum is left out.", "r²SCAN+rVV10": {"free_adsorbate": {"highest_filled": -7.51, "lowest_empty": -3.56}}}, "runs_below": "They are those on the slab with its adsorbate, and any that ran out of memory. The references' had like inputs, and are left out with their warnings. The first steps were stopped after six on purpose, which the DFT code can call a failure.", "run_times": ["relaxations with a learned potential, and not DFT (67 atoms): 19 s on one shared H100.", "search for poses with the learned potential PET-MAD-S 1.6.0 and D3 (67 atoms): 541 s on 16 vCPUs (AMD EPYC).", "r²SCAN+rVV10 first steps from several poses in the DFT code, 2 runs (67 atoms): 1,807 to 2,412 s each on 8 vCPUs (AMD EPYC).", "r²SCAN+rVV10 relaxation (67 atoms): 437 s on 8 vCPUs (AMD EPYC).", "r²SCAN+rVV10 forces at displaced structures, for vibrations, in the DFT code (67 atoms): 2,645 s on 8 vCPUs (AMD EPYC).", "r²SCAN+rVV10 single point (67 atoms): 823 s on 16 vCPUs (AMD EPYC).", "rev-vdW-DF2 relaxation (67 atoms): 167 s on 8 vCPUs (AMD EPYC).", "rev-vdW-DF2 single point (67 atoms): 121 s on 8 vCPUs (AMD EPYC).", "vdW-DF2 relaxation (67 atoms): 297 s on 8 vCPUs (AMD EPYC).", "vdW-DF2 single point (67 atoms): 167 s on 8 vCPUs (AMD EPYC).", "RPBE relaxation (67 atoms): 229 s on 8 vCPUs (AMD EPYC).", "RPBE single point (67 atoms): 108 s on 8 vCPUs (AMD EPYC)."]}